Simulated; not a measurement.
{"formula": "Rb2CuTaSe4", "space_group": "Fddd", "property": "point defect", "of": {"defect": "Ba on Rb's site"}, "method": {"name": "DD-RSH-CAM supercell at one k-point, with the atoms held where r²SCAN+rVV10 left them after a search in PBEsol, and corrected for its size", "program": "VASP 6.6.1, with our DFT code for the band gap and the permittivities, and pydefect 0.10.1 for the correction", "known_error": "Seventeen donors' levels were 0.19 eV from measured ones on average, but the six deeper than 0.1 eV were 0.4 off and the worst 1.7."}, "notes": ["Charges from +1 to −1 were calculated, in a supercell of 48 atoms whose images lie 11.0 Å apart. There, at one mean-value k-point, away from Γ, VASP relaxed ten defect structures with PBEsol, and then, with r²SCAN+rVV10, the best at each charge that the defect held. A relaxation stops, often at its first step in the second functional, once it is predicted to gain under 4 meV more in the first or 8 meV in the second, and that gain is counted. One that runs out of steps may have up to 50 meV left. The size correction (after Kumagai and Oba) uses a static permittivity of 6.3 to 7.5 by axis.", "Only the nearest neighbours are listed, so longer bonds may be left out.", "The remaining notes are on the crystal's structure and ground state.", "r²SCAN+rVV10 puts Cu's and Ag's filled d levels too high, so such a compound's gap is typically 0.6 to 1.1 eV too narrow, and can close."], "caution": "Some of these results are doubtful; see the notes after them.", "structure": {"origin_choice": 2, "cell": {"a": 5.737, "b": 13.816, "c": 24.436}, "sites": [["Rb", "16g", 0.125, 0.125, 0.4457], ["Cu", "8a", 0.125, 0.125, 0.125], ["Ta", "8b", 0.125, 0.125, 0.625], ["Se", "32h", 0.1198, 0.2747, 0.9314]], "relaxed_in": "r²SCAN+rVV10", "starting_structure": "a measured one from the Crystallography Open Database"}, "values": {"host_band_gap_eV": 3.83, "stable_charges": [1, 0], "further_charges_may_be_stable": true, "transition_levels": [{"charges": "+1/0", "above_valence_band_eV": 3.13, "below_conduction_band_eV": 0.7}]}, "ground_state": {"method": "r²SCAN+rVV10", "program": "our DFT code", "energy_above_hull_meV_per_atom": 0, "magnetic_order": "none"}, "notes_on_the_results": {"notes": ["VASP then ran DD-RSH-CAM on three of the defect's structures and on the perfect cell, with the atoms held. Those are the states that were stable in r²SCAN or might become so, and the hybrid hasn't tested any other charge. The valence-band top is the perfect cell's highest level, moved by r²SCAN's step from its k-point to the true top, and the gap of 3.8 eV is DD-RSH-CAM's by our DFT code. These values leave out spin–orbit coupling, which narrows the ground state's gap by 0.04 eV. DD-RSH-CAM's share of exact exchange falls from 100% at short range to 22% at long range, which is the inverse of the crystal's electronic permittivity, and is half way between at 0.4 Å. Where a band edge is made of d levels whose shell isn't full, DD-RSH-CAM's gap can be far too wide: by 1 to 3 eV in the monoxides from MnO to NiO (Liu et al., 2020, J. Phys.: Condens. Matter 32, 015502). In our tests it is 0.7 eV too wide in TiO₂, whose shell is empty, and in LiCoO₂, whose cobalt has no moment, it is 6.5 eV where HSE06 gives 4.2. In our tests DD-RSH-CAM gives Cu₂O its measured gap, but makes those of CuCl, CuBr and CuI 0.5 to 0.8 eV too wide.", "As the Fermi level rises through the gap, the defect's charge goes from +1 to 0. (+1/0) lies 3.13 eV above the valence-band top and 0.70 eV below the conduction-band bottom. No negative state was found to be stable in the gap (but no starting structure put a second electron into the first one's distortion).", "Counting from the valence-band top, the study from r²SCAN+rVV10's energies, in HSE06's gap of 2.9 eV, has (+1/0) at 2.26 eV. That puts (+1/0) 0.65 eV below HSE06's conduction-band bottom. That study's energy at a charge of 0 isn't plain r²SCAN's, whose self-interaction tends to spread a carrier. The trapped electron's energy is taken from its orbital, as calculated in the same structure without that carrier. Not all of that study's levels are settled.", "At a charge of +1, it has 8 Se at 3.47 to 3.58 Å, 2 Cu at 4.02 to 4.05 Å and 2 Ta at 4.04 Å, where Rb had 8 Se at 3.53 to 3.73 Å, 2 Cu at 4.12 Å and 2 Ta at 4.12 Å. At a charge of 0, with one unpaired electron and 79% of the atoms' spin on one Ta, it has 8 Se at 3.42 to 3.58 Å, 2 Cu at 3.97 to 4.05 Å and 2 Ta at 3.98 to 4.07 Å, where Rb had 8 Se at 3.53 to 3.73 Å, 2 Cu at 4.12 Å and 2 Ta at 4.12 Å.", "With self-interaction taken out, the study in r²SCAN traps an electron 0.65 eV from the conduction-band bottom, at a charge of 0. Methods can differ by half an eV or more on such a carrier, even on one structure.", "At a charge of −1 the extra electrons spread widely from each of the search's usual starting structures that settled in PBEsol, whose conduction band lies too low. So four distorted starting structures were relaxed again at a k-point where that band lies 0.16 eV higher. None gave a settled structure with those electrons localised in the gap. A DX centre isn't ruled out.", "These further numbers aren't settled. Another state at a charge of 0 isn't counted, since a carrier has a wide orbital, which in so small a cell gains too much by exchange with itself. If it is counted, then by DD-RSH-CAM's own states, at +1 and 0, (+1/0) lies 0.78 eV below the conduction-band bottom. The energy of so spread an electron depends on the cell. At its one k-point, the perfect crystal's lowest empty level lies 0.06 eV above the conduction-band bottom, and the electron gains up to 0.35 eV by exchange with itself."]}, "run_times": {"this_property": ["Our DFT code, r²SCAN DFPT permittivity and Born charges with their ground state (16 atoms, 40 k-points, further k-points of its own for the field's response): 22 s on 16 vCPUs (AMD EPYC).", "Our DFT code, RPA@r²SCAN dielectric matrix at one q-point with its ground state (16 atoms, 3 k-points, 2,020 empty bands, 150 eV screening cutoff): 2.9 min on 16 vCPUs (Intel Xeon).", "Our DFT code, DD-RSH-CAM single point (16 atoms, 24 k-points): 7.7 min on 16 vCPUs (Intel Xeon).", "Our DFT code, DD-RSH-CAM's screened stand-in single point with band energies (16 atoms, 24 k-points, bands at 4 k-points): 7.6 min on 16 vCPUs (Intel Xeon).", "Our DFT code, r²SCAN single point, 2 runs (16 atoms): 17 s (20 k-points) and 29 s (80 k-points) on 4 vCPUs (AMD EPYC).", "Our DFT code, r²SCAN single point with band energies, 2 runs (16 atoms, 20 k-points): 12 s (bands at 27 k-points) and 17 s (bands at 64 k-points) on 16 vCPUs (AMD EPYC).", "Our DFT code, HSE06 single point with band energies (16 atoms, 24 k-points, bands at 4 k-points): 3.4 min on 16 vCPUs (Intel Xeon).", "Our DFT code, r²SCAN single point with band energies (16 atoms, 75 k-points, bands at 4 k-points): 32 s on 4 vCPUs (Intel Xeon).", "Our DFT code, r²SCAN DFPT Γ-point phonons, permittivity and Born charges with their ground state (16 atoms, 40 k-points, further k-points of its own for the field's response): 76 s on 16 vCPUs (Intel Xeon).", "pydefect, finite-size charge corrections, 18 runs: 1 to 3 s each on 4 vCPUs (AMD EPYC), summing to 48 s.", "Its runs, timed or not, include those on the perfect crystal, and the semilocal search for the defect's structures."]}}